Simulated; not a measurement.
{"formula": "Co0.5Ru0.5Ga", "space_group": "Pm-3m", "property": "random alloy", "of": {"alloy": "Co1-xRuxGa", "x": 0.5}, "method": {"name": "r²SCAN on a special quasirandom cell of 60 atoms, at 0 K and without the entropy of mixing", "program": "The DFT code, and icet 4.0 for the arrangement", "known_error": "We have no test on such alloys, and in our tests on eight alloys of two metals, the mixing energy missed the measured or fitted one by 17 meV per atom on average, and by 48 in Cu–Au."}, "notes": ["The cell's spins were started in the antiferromagnetic order that was found for CoGa. No other start was tried, so a lower state may exist, and a real alloy's spins may be disordered. The mixing energy is taken from each end member's own lowest state, which for RuGa has no moments.", "In our tests on metals, r²SCAN made strong magnets' moments 14% too large on average, and gave moments to many that have no magnetic order, which can also shift a mixing energy.", "The distances are means over each shared site's 8 nearest atoms.", "The formation energy is relative to ferromagnetic fcc Co (lower in r²SCAN than its usual form), hcp Ru and α-Ga.", "r²SCAN puts the magnetic metals Cr, Fe and Co too low in energy beside many of their compounds, so one that has been made can seem unstable, most of all where that element is among its competing phases. In our tests, the formation energies of CoSb, Co₂P, Zr₂Co, HfCo₂, FeGe, FeSi and Cr₃Si lay about 0.1 to 0.2 eV per atom above measured ones, but those of Pt's alloys with Cr or Fe (CrPt₃, FePt, FePt₃ and Fe₃Pt) lay about as far below."], "structure": {"cell": {"a": 2.936}, "sites": [[{"Co": 0.5, "Ru": 0.5}, "1a", 0, 0, 0], ["Ga", "1b", 0.5, 0.5, 0.5]], "relaxed_in": "r²SCAN", "starting_structure": "one between the relaxed CoGa and RuGa, both begun in the structure of CoGa, which is a measured one from the Crystallography Open Database"}, "values": {"mixing_energy_meV_per_atom": -1.2, "interaction_parameter_eV_per_shared_site": -0.01, "formation_energy_eV_per_atom": -0.258, "net_spin_moment_μB_per_atom": null, "mean_sizes_of_spin_moments_in_atomic_spheres_μB": {"Co": 0.69}, "density_g_per_cm3": 9.82, "volume_Å3_per_atom": 12.65, "volume_above_vegards_law_percent": 0.9, "mean_nearest_neighbour_distances_Å": {"Co–Ga": 2.53, "Ru–Ga": 2.56}}, "ground_state": {"method": "r²SCAN", "program": "dft", "energy_above_hull_meV_per_atom": 71}, "notes_on_the_results": {"notes": ["Among measured and predicted phases the hull is of RuGa2 (Fddd) and Co, and lies 72 meV per atom below the end members in this structure, from which the mixing energy is taken.", "The mixing energy takes the end members on the cell's own k-points, and would be −1.4 meV per atom with them on their usual meshes. In our tests on small cells of metals, the k-points left errors of up to 4 meV per atom in the mixing energy.", "Of its spins, 7 of the 15 on Co ended reversed.", "The cell's net moment of 0.01 μB per atom doesn't count as a value, since it depends on how this one arrangement shares the atoms between the two directions of spin.", "The structure is the supercell's average, in CoGa's symmetry, and the atoms lie up to 0.09 Å from its sites. A learned potential took the relaxation's first steps, and DFT finished it.", "Another structure of this formula, one from the Materials Project in space group Fm-3m, lies 9 meV per atom below the crystal. That structure has a formation energy of −0.267 eV per atom and 12.5 Å³ per atom, and is listed with 4 atoms in its primitive cell. On its own mesh of k-points, that structure's gap is zero in r²SCAN."]}, "run_times": {"this_property": ["r²SCAN single point, 8 runs: from 3 s (2 atoms, 500 k-points, spin-polarised) to 40 s (8 atoms, 864 k-points, spin-polarised, light settings) on 4 vCPUs, summing to 88 s.", "r²SCAN relaxation, 6 runs (spin-polarised): from 5 s (2 atoms, 3,456 k-points, 5 steps) to 57 s (4 atoms, 4,320 k-points, 5 steps) on 4 vCPUs, summing to 2.3 min.", "r²SCAN single point with band energies (4 atoms, 4,536 k-points, bands at 369 k-points, spin-polarised): 20 s on 16 vCPUs (Intel Xeon).", "The learned potential PET-MAD, first guess at the structure, which DFT may not use (2 atoms): 13 s on 4 vCPUs (AMD EPYC).", "r²SCAN single point, 11 runs: from 3 s (2 atoms, 2,916 k-points, light settings) to 25 s (2 atoms, 4,320 k-points) on 4 vCPUs (AMD EPYC), summing to 78 s.", "r²SCAN single point, 2 runs (spin-polarised): 27 s (4 atoms, 2,160 k-points) and 14 min (60 atoms, 144 k-points) on 16 vCPUs (AMD EPYC).", "r²SCAN relaxation, 4 runs (2 atoms): from 6 s (3,456 k-points, 2 steps) to 20 s (8,788 k-points, spin-polarised, 4 steps) on 4 vCPUs (AMD EPYC), summing to 54 s.", "r²SCAN relaxation (60 atoms, 60 k-points, spin-polarised, 3 steps): 39 min on 16 vCPUs (AMD EPYC).", "r²SCAN single point with band energies (2 atoms, 1,458 k-points, bands at 288 k-points): 5 s on 4 vCPUs (AMD EPYC).", "The learned potential PET-OMat, relaxations of the shaken end members, with the choice of their supercell (60 atoms): 16 s on 4 vCPUs (AMD EPYC).", "icet and the learned potential PET-OMat, search for a special quasirandom structure, and its relaxation to start DFT from (60 atoms): 18 s on 4 vCPUs (AMD EPYC).", "r²SCAN relaxation, unconverged (60 atoms, 60 k-points, spin-polarised, 6 steps): 1.7 h on 16 vCPUs (AMD EPYC).", "Together these used 43 vCPU-hours.", "Its runs, timed or not, include those on its pure end members."]}}